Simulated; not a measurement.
{"formula": "MgTe2O5", "space_group": "Pbcn", "property": "surface energy and band edges", "of": {"face": "(0 0 1)", "termination": "Te, with O at 0.25 Å beneath it as cut"}, "method": {"name": "r²SCAN on a slab, with HSE06 for the band edges that are marked so", "program": "dft", "known_error": "In our tests on ten faces, ionisation energies were on average 0.4 eV off in HSE06 and 0.8 in r²SCAN, and up to 1.1 and 1.7 too low (MgO), and seven faces' affinities 0.3 and 0.4 eV off on average, and up to 0.9 and 1.2; the surface energy is untested."}, "notes": ["The cut parts a slightly buckled plane of atoms, and a face that ends in the whole plane can have very different values.", "The cut breaks 5.1 Mg–O (2.10 Å) and 5.1 Te–O (2.40 Å) bonds per nm², for the two new faces together.", "The slab is bare and stoichiometric. A learned potential (PET-OMat) chose its cut and starting positions, from which r²SCAN relaxed it, with its middle held. A reconstruction may have been missed.", "The values leave out spin–orbit coupling.", "The remaining notes are on the crystal's structure and ground state.", "The gap in r²SCAN is typically 20 to 30% too narrow, by our tests."], "values": {"surface_energy_J_per_m2": 0.38, "ionisation_energy_eV": 4.72, "electron_affinity_eV": 1.98, "ionisation_energy_hse06_eV": 5.08, "electron_affinity_hse06_eV": 1.72, "gap_at_face_eV": 2.74, "tensile_surface_stress_averaged_over_directions_N_per_m": 0.4, "outer_atoms_move_out_from_slab_middle_A": {"Te": -0.1}}, "structure": {"cell": {"a": 7.291, "b": 10.697, "c": 5.988}, "sites": [["Mg", "4c", 0, 0.0574, 0.25], ["Te", "8d", 0.1347, 0.3455, 0.009], ["O", "4c", 0, 0.4372, 0.25], ["O", "8d", 0.1485, 0.066, 0.5504], ["O", "8d", 0.1897, 0.2051, 0.1832]], "relaxed_in": "r²SCAN", "starting_structure": "a measured one from the Crystallography Open Database", "slab": {"atoms": 96, "thickness_A": 18.0, "surface_cell": {"a": 7.29, "b": 10.7, "gamma": 90.0}}}, "ground_state": {"method": "r²SCAN", "program": "dft", "energy_above_hull_meV_per_atom": 10, "magnetic_order": "none"}, "run_times": {"this_property": ["The learned potential PET-OMat, first guess at the structure, which DFT may not use (32 atoms): 9 s on 4 vCPUs (Intel Xeon).", "The learned potential PET-OMat, screening and relaxations of candidate slabs, 3 runs (at most 128 atoms): from 58 s (1 face) to 8.4 min (12 faces) on 16 vCPUs (Intel Xeon), summing to 12 min.", "r²SCAN relaxation in a fixed cell, 6 runs (cell with vacuum): from 9 s (32 atoms, 9 k-points, 5 steps) to 60 s (96 atoms, 6 k-points, 9 steps) on 16 vCPUs (AMD EPYC), summing to 3.9 min.", "r²SCAN single point, 7 runs (cell with vacuum): from 14 s (64 atoms, 3 k-points) to 40 s (96 atoms, 8 k-points) on 16 vCPUs (AMD EPYC), summing to 2.8 min.", "r²SCAN single point, 5 runs (32 atoms): from 19 s (30 k-points) to 27 s (32 k-points) on 4 vCPUs (AMD EPYC), summing to 1.9 min.", "r²SCAN single point with band energies, 3 runs (cell with vacuum): from 60 s (64 atoms, 12 k-points, bands at 29 k-points) to 1.8 min (96 atoms, 8 k-points, bands at 18 k-points) on 16 vCPUs (AMD EPYC), summing to 3.9 min.", "r²SCAN single point with band energies, 2 runs (32 atoms, bands at 1 k-point): 16 s (18 k-points) and 20 s (24 k-points) on 4 vCPUs (AMD EPYC).", "HSE06 single point with band energies (32 atoms, 24 k-points, bands at 1 k-point): 55 s on 16 vCPUs (AMD EPYC).", "HSE06 single point, 3 runs (cell with vacuum): from 33 s (32 atoms, 6 k-points) to 1.7 min (64 atoms, 4 k-points) on 16 vCPUs (AMD EPYC), summing to 3.6 min.", "Together these used 7.3 vCPU-hours.", "These runs were for 3 cuts of its faces together."]}}